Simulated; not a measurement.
{"formula": "Nb3OBr7", "space_group": "P3m1", "property": "refractive index and optical absorption", "method": {"name": "r²SCAN+rVV10 by independent particles, moved to HSE06's gap, without excitons, local fields, phonons or spin–orbit coupling", "program": "dft", "known_error": "In our tests on 54 crystals with direct gaps over 1.2 eV, it missed the refractive index measured below the gap by 3% on average, while Abbe numbers were about a quarter too high, and absorption near the edge was often only half the measured."}, "notes": ["Local fields would lower the index and the absorption most for light polarised perpendicular to its layers. In our tests on four layered semiconductors, that index less the one within the layers was 0.2 to 0.6 too high, so a large birefringence may be half the real one, and a small one many times too small or of the wrong sign.", "The onsets share the error of HSE06's gap. We have no test on such crystals, and in our tests on other compounds of early transition metals HSE06 was usually wider than the measured gap, mostly an edge of absorption, by 0.4 to 1.0 eV."], "caution": "Some of these results are doubtful; see the notes after them.", "structure": {"cell": {"a": 7.012, "c": 6.268}, "sites": [["Nb", "3d", 0.1301, 0.8699, 0], ["O", "1a", 0, 0, 0.2131], ["Br", "1b", "1/3", "2/3", 0.7851], ["Br", "3d", 0.5031, 0.4969, 0.2366], ["Br", "3d", 0.8299, 0.1701, 0.726]], "relaxed_in": "r²SCAN+rVV10", "starting_structure": "a calculated one from the Open Quantum Materials Database"}, "values": {"refractive_index_at_long_wavelengths": 2.63, "electronic_permittivity": 6.9, "refractive_index_at_589_nm": 2.51, "refractive_index_at_589_nm_by_polarisation": {"across c": 2.6, "along c": 2.32}, "birefringence_at_long_wavelengths": 0.51, "birefringence_at_589_nm": 0.279, "abbe_number": null, "onset_of_direct_absorption_at_1_per_μm_eV": 1.55, "onset_above_band_gap_eV": 0.01, "onset_of_direct_absorption_at_10_per_μm_eV": 1.64, "direct_absorption_at_589_nm_per_μm": 4.7, "efficiency_of_an_ideal_solar_cell_0.5_μm_thick_by_direct_absorption_percent": 25.2}, "ground_state": {"method": "r²SCAN+rVV10", "program": "dft", "energy_above_hull_meV_per_atom": 75, "magnetic_order": "none"}, "notes_on_the_results": {"notes": ["Every transition is moved up by 0.66 eV, which makes the least direct gap 1.55 eV, as in HSE06. That is also its band gap, to within 0.02 eV.", "The transition across r²SCAN+rVV10's least direct gap, at Γ, is weak: its Kane energy 2|p|²/m is 0.03 eV, as a mean over polarisations (0.05 across c and 0.00 along c). That is summed over the 2 transitions within about 0.03 eV of the lowest. The first transition at that point whose mean Kane energy is 1 eV or more lies 1.65 eV higher. But absorption is strong just above that gap, so the transition across the least direct gap doesn't describe the edge.", "The polarisations' onsets lie close together: their spread, from where one reaches 1 per μm to where all do, is 0.01 eV.", "Up to 9 eV, the mean ε₂, smoothed by 0.1 eV, has 5 peaks, of which the lowest in energy and the most prominent are 4.7 at 1.7 eV, 4.9 at 3.1 eV, 8.1 at 4.6 eV and 6.3 at 7.0 eV.", "Light of 589 nm lies above the direct gap, so the index there is the real part of a complex one, which we haven't tested and which can change fast with the wavelength. The mean index rises by 1.1444 from 656 to 486 nm, for an Abbe number of 1.3, which doesn't count, since the crystal absorbs at or near those wavelengths.", "Sunlight (AM1.5G) offers 27.7 mA/cm² above the band gap of 1.54 eV, of which a film 500 nm thick on a mirror, with no reflection at its front, absorbs 22.2. With only the radiative loss of a perfect absorber with that gap, a film's efficiency would be 25.2%.", "The remaining notes are on the crystal's structure and ground state.", "At its size, the gap in r²SCAN+rVV10 is typically 20 to 40% too narrow, by our tests, and can be under half the real one."]}, "run_times": {"this_property": ["HSE06 single point with band energies (11 atoms, 80 k-points, bands at 7 k-points): 66 s on 16 vCPUs (Intel Xeon).", "r²SCAN+rVV10 single point with independent-particle optics (11 atoms, 150 k-points, 112 bands, k·p interpolation between the k-points): 60 s on 4 vCPUs (Intel Xeon).", "r²SCAN+rVV10 single point with independent-particle optics (11 atoms, 150 k-points, 1 k-point for the optics, 32 empty bands): 37 s on 4 vCPUs (Intel Xeon).", "Together these used 24 vCPU-minutes."]}}